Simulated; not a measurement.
{"formula": "Y6Sc2Al", "space_group": "P4_2/mnm", "property": "magnetic ground state among collinear orders", "method": {"name": "r²SCAN", "program": "dft", "known_error": "On metals with no moment on V to Ni or in an f shell in our tests, it told rightly whether a magnet has a net moment or is an antiferromagnet in 4 of 7, gave moments to 7 of 18 that have no magnetic order, and made weak magnets' moments several times too large. Its competing phases and elements may have used any of our builds. Put on one zero, their energies agreed within 0.13 meV per atom in nine of ten, but about one magnetic run in fifty ended in another state."}, "notes": ["The moments are spins alone, and a site's is that within a sphere whose radius is about 0.4 of its atom's shortest bond.", "A label such as Y1 counts that element's sites, in the structure's order.", "r²SCAN can give a metal moments that are too large, or that the real one lacks, and can choose the wrong order."], "caution": "Some of these results are doubtful; see the notes after them.", "values": {"magnetic_order": "antiferromagnetic", "kind_of_order_is_decided_in_this_method": true, "net_moment_μB_per_formula_unit": 0.0, "site_moments_μB": {"Y1": [0.1, -0.1], "Sc": [0.54, -0.54], "Al": [0.04, -0.04]}, "list_of_orders": [{"order": "the ground state's order (spins opposed in none of the Sc–Sc pairs at 5.29 Å, all at 5.72 Å and none at 6.01 Å)", "energy_meV_per_magnetic_atom": -54}, {"order": "spins opposed in all of the Y2–Y2 pairs at 3.86 Å, none of the Sc–Sc pairs at 5.29 Å, half at 5.72 Å and none at 6.01 Å (0.4 μB on Sc)", "energy_meV_per_magnetic_atom": -34}, {"order": "spins opposed in all of the Sc–Sc pairs at 5.29 Å, half at 5.72 Å and none at 6.01 Å (0.1 μB on Y and 0.3 μB on Sc)", "energy_meV_per_magnetic_atom": -28}, {"order": "parallel spins (0.1 μB on Y and 0.2 μB on Sc)", "energy_meV_per_magnetic_atom": 0}]}, "structure": {"cell": {"a": 9.998, "c": 5.309}, "sites": [["Y", "4f", 0.379, 0.379, 0], ["Y", "8i", 0.0385, 0.3109, 0], ["Sc", "4g", 0.2864, 0.7136, 0], ["Al", "2a", 0, 0, 0]], "relaxed_in": "r²SCAN", "starting_structure": "a calculated one from the Alexandria database"}, "ground_state": {"method": "r²SCAN", "program": "dft", "energy_above_hull_meV_per_atom": 87}, "notes_on_the_results": {"notes": ["By their coarse meshes of k-points, the list's energies can be several meV off.", "Spins are parallel out to 5.31 Å, and opposed in all of the Sc–Sc pairs at 5.71 Å and in none at 6.04 Å. The spins form alternating (001) layers, 2.7 Å apart.", "This is the lowest state found from 13 collinear starts. The list's distances and energies, per Sc, are from rougher runs with fewer k-points, on the structure relaxed from parallel spins. With the two compared states relaxed and with the full k-points, this state lies 56 meV per Sc below parallel spins. The list leaves out further states, from −27 up."]}}